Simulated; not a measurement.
{"formula": "La5Te5S2", "space_group": "C2/m", "property": "relaxed structure and formation energy", "method": {"name": "r²SCAN+rVV10", "program": "dft"}, "notes": ["A learned potential took the relaxation's first steps, and DFT finished it. No distortion of lower symmetry was looked for, except any that an order of spins or orbitals brings, so the crystal may be unstable against one.", "The values with spin–orbit coupling rest on a further run, with no atom moved. All the others leave it out.", "The hull is built from a list of measured and predicted phases of these elements, in the same method. Most of those were relaxed by a learned potential and then loosely by DFT, which in a few left the potential's cell as it was.", "The states at the Fermi level are averaged over about 0.1 eV.", "A label such as La1 counts that element's sites, in the structure's order.", "The formation energy is relative to double hcp La, trigonal Te and orthorhombic S₈.", "Our list of phases has no other structure of this formula, so none was compared."], "values": {"formation_energy_eV_per_atom": -2.036, "energy_above_hull_meV_per_atom": 41, "cohesive_energy_eV_per_atom": 5.35, "band_gap_eV": 0.0, "states_at_fermi_level_per_eV_per_atom": 0.18, "unenhanced_sommerfeld_coefficient_mJ_per_K2_per_mol_of_atoms": 0.43, "density_g_per_cm3": 5.82, "volume_Å3_per_atom": 33.21, "magnetic_order": "none", "formation_energy_with_spin_orbit_eV_per_atom": -2.031, "band_gap_with_spin_orbit_eV": 0.0, "states_at_fermi_level_with_spin_orbit_per_eV_per_atom": 0.18, "dimensions_of_bonding": 3, "is_polar": false, "nearest_neighbours_Å": {"La–S": 2.82, "La–Te": 3.17}, "neighbours": {"La1": "2 S at 2.89 Å (180° apart) and 4 Te at 3.20 Å [LaS₂Te₄ octahedron, angles 82 to 98°]", "La2": "1 S at 2.82 Å and 5 Te (2 at 3.17, 2 at 3.21 and 1 at 3.27 Å) [LaSTe₅ octahedron, angles 82 to 102°]", "La3": "2 S at 2.93 Å (97° apart) and 6 Te (5 at 3.34 to 3.37 and 1 at 3.97 Å)", "Te1": "6 La (4 at 3.17 and 2 at 3.97 Å)", "Te2 and Te3": "5 La at 3.20 to 3.37 Å", "S": "4 La (1 at 2.82, 1 at 2.89 and 2 at 2.93 Å)"}, "lowest_mixture_of_other_formulas": [{"formula": "La2Te3", "space_group": "Pnma", "share_of_atoms": 0.625, "formation_energy_eV_per_atom": -1.885, "structure_is_by_analogy": true}, {"formula": "La2TeS2", "space_group": "P-3m1", "share_of_atoms": 0.208, "formation_energy_eV_per_atom": -2.344, "structure_is_by_analogy": true}, {"formula": "LaS", "space_group": "Fm-3m", "share_of_atoms": 0.167, "formation_energy_eV_per_atom": -2.466, "structure_is_from": "the Materials Project"}], "energy_above_that_mixture_meV_per_atom": 41}, "structure": {"cell": {"a": 14.693, "b": 4.399, "c": 12.879, "beta": 106.78}, "sites": [["La", "2a", 0, 0, 0], ["La", "4i", 0.1066, 0, 0.4009], ["La", "4i", 0.3248, 0, 0.2005], ["Te", "2d", 0, 0.5, 0.5], ["Te", "4i", 0.2513, 0, 0.6469], ["Te", "4i", 0.3351, 0, 0.945], ["S", "4i", 0.0426, 0, 0.7941]], "relaxed_in": "r²SCAN+rVV10", "before_relaxation": {"source": "a calculated one from the Alexandria database", "space_group": "C2/m", "cell": {"a": 14.747, "b": 4.412, "c": 12.931, "beta": 106.68}, "sites": [["La", "2a", 0, 0, 0], ["La", "4i", 0.1059, 0, 0.3999], ["La", "4i", 0.3247, 0, 0.2002], ["Te", "2d", 0, 0.5, 0.5], ["Te", "4i", 0.251, 0, 0.6464], ["Te", "4i", 0.3349, 0, 0.9448], ["S", "4i", 0.0432, 0, 0.7945]]}}, "notes_on_the_results": {"notes": ["Through its 4 Te and 2 S, La1 shares edges with 8 La, and corners with 6 La (La–S/Te–La 120 to 159°). Through its 5 Te and 1 S, La2 shares edges with 10 La, and corners with 5 La (La–S/Te–La 120 to 180°). Through its 6 Te and 2 S, La3 shares faces with 2 La, edges with 10 La, and corners with 5 La.", "The relaxed crystal is itself among the listed phases, one from Alexandria.", "No lower state came from starting with parallel spins."], "on_the_method": {"known_error": "On compounds with a large volume per atom in our tests, it missed measured formation enthalpies by 0.06 eV per atom and volumes by 1.7% on average. Its competing phases and elements may have used any of our builds. Put on one zero, their energies agreed within 0.13 meV per atom in nine of ten, but about one magnetic run in fifty ended in another state."}}, "run_times": {"relaxation_and_ground_state": ["The learned potential PET-MAD, first guess at the structure, which DFT may not use (12 atoms): 13 s on 4 vCPUs (AMD EPYC).", "r²SCAN+rVV10 single point (12 atoms, 25 k-points, spin-polarised): 28 s on 4 vCPUs (AMD EPYC).", "r²SCAN+rVV10 single point, 4 runs (12 atoms): from 9 s (96 k-points, light settings) to 17 s (225 k-points) on 16 vCPUs (AMD EPYC), summing to 56 s.", "r²SCAN+rVV10 relaxation (12 atoms, 120 k-points, 5 steps): 19 s on 16 vCPUs (AMD EPYC).", "r²SCAN+rVV10 single point with band energies (12 atoms, 120 k-points, bands at 178 k-points): 28 s on 16 vCPUs (AMD EPYC).", "r²SCAN+rVV10 single point with density of states (12 atoms, 60 k-points, 480-point k-mesh for the density of states): 21 s on 16 vCPUs (AMD EPYC).", "r²SCAN+rVV10+SOC single point with density of states (12 atoms, 60 k-points, 480-point k-mesh for the density of states): 87 s on 16 vCPUs (AMD EPYC).", "Together these used 59 vCPU-minutes."]}}